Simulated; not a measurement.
{"formula": "AlO(OH)", "space_group": "Pnma", "property": "relaxed structure and formation energy", "method": {"name": "r²SCAN", "program": "dft", "known_error": "On oxides and halides in our tests, it missed measured formation enthalpies by 0.07 eV per atom and volumes by 1% on average. Its competing phases and elements may have used one too. Put on one zero, their energies agreed within 0.13 meV per atom in nine of ten, but about one magnetic run in fifty ended in another state."}, "notes": ["A learned potential took the relaxation's first steps, and DFT finished it. No distortion of lower symmetry was looked for, except any that an order of spins or orbitals brings, so the crystal may be unstable against one.", "The hull is built from a list of measured and predicted phases of these elements, in the same method. Most of those were relaxed by a learned potential and then loosely by DFT, which in a few left the potential's cell as it was.", "The formation energy leaves out zero-point energy, which matters with so much hydrogen.", "A label such as O1 counts that element's sites, in the structure's order.", "The formation energy is relative to fcc Al, O₂ molecules and H₂ molecules.", "The gap in r²SCAN is typically 20 to 30% too narrow, by our tests."], "values": {"formation_energy_eV_per_atom": -2.497, "energy_above_hull_meV_per_atom": 0, "cohesive_energy_eV_per_atom": 5.4, "band_gap_eV": 6.58, "gap_is_direct": true, "least_direct_gap_eV": 6.58, "density_g_per_cm3": 3.38, "volume_Å3_per_atom": 7.36, "magnetic_order": "none", "dimensions_of_bonding": 3, "is_polar": false, "nearest_neighbours_Å": {"O–H": 0.99, "Al–O": 1.85}, "neighbours": {"Al": "6 O at 1.85 to 1.98 Å [AlO₆ octahedron, angles 77 to 100°]", "O1": "1 H at 1.68 Å (bonded to another atom) and 3 Al (2 at 1.85 and 1 at 1.86 Å)", "O2": "1 H at 0.99 Å and 3 Al (2 at 1.97 and 1 at 1.98 Å)", "H": "1 O at 0.99 Å, facing 1 O at 1.68 Å (O–H···O 161°)"}, "shortest_distances_of_other_pairs_Å": {"Al–Al": 2.84}, "lowest_mixture_of_other_formulas": [{"formula": "Al5O7(OH)", "space_group": "P6_3mc", "share_of_atoms": 0.5, "formation_energy_eV_per_atom": -3.071, "structure_is_from": "the Materials Project"}, {"formula": "Al(OH)3", "space_group": "P2_12_12_1", "share_of_atoms": 0.5, "formation_energy_eV_per_atom": -1.881, "structure_is_from": "the Materials Project"}], "energy_above_that_mixture_meV_per_atom": -21}, "measured": ["Measured at an unlisted temperature: a = 9.425 Å, b = 2.845 Å and c = 4.401 Å (Hill, Physics and Chemistry of Minerals, 1979; COD 9005758). The relaxed volume is 0.2% smaller. In the measured cell, the relaxed fractional coordinates put every atom within 0.02 Å of its measured place.", "The measured enthalpy of formation is −2.598 eV per atom, by calorimetry of its decomposition, taken here to be of the form with space group Pnma (Chen et al., Journal of Chemical Thermodynamics, 1995).", "The measured bulk modulus is 145.3 GPa, by ultrasonic interferometry (quoted by Huang et al., Frontiers in Earth Science, 2021).", "The measured isotropic shear modulus is 117.2 GPa, by Brillouin spectroscopy, on a single crystal (Jiang et al., Physics of The Earth and Planetary Interiors, 2008).", "The measured heat capacity is 13.27 J/(K·mol of atoms), at 298.15 K, from published experimental data (assessed by Haas et al., Journal of Physical and Chemical Reference Data, 1981).", "The measured standard entropy is 8.82 J/(K·mol of atoms), at 298 K (assessed by Robie and Hemingway, U.S. Geological Survey Bulletin 2131, 1995).", "The measured linear thermal expansion is 8.28 × 10⁻⁶/K, along a, at 300 K, by x-ray diffraction, on a single crystal (quoted by Huang et al., Frontiers in Earth Science, 2021). In this crystal's measurements the axes have been renamed where needed, so that they should be the calculated cell's. The papers may name them otherwise.", "The measured linear thermal expansion is 7.7 × 10⁻⁶/K, along b, at 300 K, by x-ray diffraction, on a single crystal (quoted by Huang et al., Frontiers in Earth Science, 2021). In this crystal's measurements the axes have been renamed where needed, so that they should be the calculated cell's. The papers may name them otherwise.", "The measured linear thermal expansion is 9.03 × 10⁻⁶/K, along c, at 300 K, by x-ray diffraction, on a single crystal (quoted by Huang et al., Frontiers in Earth Science, 2021). In this crystal's measurements the axes have been renamed where needed, so that they should be the calculated cell's. The papers may name them otherwise.", "A measured enthalpy of formation is usually for about 298 K, and from the elements in their standard states. It includes zero-point motion and the heat that the compound and its elements take up from 0 K, which a calculated formation energy leaves out.", "Measured: density 3.38 g/cm³ (diaspore, X-ray density from cell).", "Measured: density 3.4 g/cm³ (diaspore, specific gravity).", "Measured: density 3.44 g/cm³ (diaspore, 298 K).", "Measured: formation enthalpy -999.4 kJ/mol (diaspore, 298.15 K).", "Measured: formation enthalpy -1998.9 kJ/mol for Al2O3(H2O) (diaspore, 298 K).", "Measured: formation enthalpy -2000 kJ/mol for Al2O3(H2O) (diaspore, 298 K).", "Measured: volume 7.38 Å³/atom (diffraction).", "Measured: volume 7.37 Å³/atom (diffraction)."], "structure": {"cell": {"a": 9.417, "b": 2.843, "c": 4.398}, "sites": [["Al", "4c", 0.1443, 0.25, 0.0466], ["O", "4c", 0.3014, 0.25, 0.7901], ["O", "4c", 0.4462, 0.25, 0.3035], ["H", "4c", 0.4114, 0.25, 0.0899]], "relaxed_in": "r²SCAN", "before_relaxation": {"source": "a measured one from the Crystallography Open Database", "space_group": "Pnma", "cell": {"a": 9.425, "b": 2.845, "c": 4.401}, "sites": [["Al", "4c", 0.1446, 0.25, 0.0448], ["O", "4c", 0.3012, 0.25, 0.7877], ["O", "4c", 0.4465, 0.25, 0.303], ["H", "4c", 0.4124, 0.25, 0.0905]]}}, "notes_on_the_results": {"notes": ["Through its 6 O, Al shares edges with 4 Al, and corners with 4 Al (Al–O–Al 125°).", "The Al(OH)₃ in the mixture lies 4 meV per atom below a measured form, which is in space group P2_1/c (COD 1200016).", "Another structure of this formula, a measured one (COD 9017380) in space group Cmc2_1, lies 6 meV per atom above the crystal.", "The relaxed crystal is itself among the listed phases, one from the Materials Project, and the Materials Project or the COD lists a sample in its space group.", "No moments survive from a start with parallel spins.", "The band gap is direct, at Γ."]}, "run_times": {"relaxation_and_ground_state": ["r²SCAN single point, 2 runs (16 atoms): 10 s (80 k-points, spin-polarised) and 12 s (324 k-points) on 4 vCPUs (AMD EPYC).", "r²SCAN relaxation (16 atoms, 80 k-points, 6 steps): 8 s on 4 vCPUs (AMD EPYC).", "r²SCAN single point with band energies (16 atoms, 80 k-points, bands at 118 k-points): 6 s on 16 vCPUs (AMD EPYC).", "r²SCAN single point with band energies (16 atoms, 80 k-points, bands at 4 k-points): 9 s on 4 vCPUs (AMD EPYC).", "Together these used 4.2 vCPU-minutes."]}}